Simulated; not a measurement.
{"film": "amorphous InGaZnO₄ (cooled at 3 K/ps)", "defect": "one added H", "series": "Added H atoms in amorphous InGaZnO₄ (cooled at 3 K/ps), from site to site", "method": "Plane-wave PAW DFT in our DFT code, at the one k-point (¼, ¼, ¼) and at the film's own fixed lattice. r²SCAN found the structures, with the middle of a smooth cutoff at 330 eV in the searches and then at 540 eV. HSE06, DD-PBE0 and HISS are single points at those structures, at 510 eV. DD-PBE0 has 1/ε∞ = 0.275 of exact exchange, by the film's calculated ε∞, and HISS is a double range-separated hybrid. An even number of electrons was relaxed without spin, and then tested for a lower magnetic state in r²SCAN, but in the hybrids only at saddles with a narrow gap. \"HSE06, relaxed\" is no single point, but has each structure converged again in HSE06. At each charge DFT relaxed starting structures about the site, and for a full shell that stayed there a learned potential proposed more. The lowest form at the site was taken, which needn't be the lowest in the cell. Where hops were searched, it then settled, step by step, into any lower minimum that it reaches with its electrons kept, either over less than 0.2 eV or, if that minimum is no hop away, by a way no higher than its lowest hop. Values are for the settled form unless they say otherwise. H was searched throughout one sphere, of radius 3.5 Å about an O, so its forms lie at different places. At +1 it's a hydroxyl. At −1 it was searched as H⁻ on metal, and separately as a hydroxyl beside two electrons that metals trap within 4.2 Å of the H, and a level takes the lower of those in each method unless it says otherwise. That second search mostly began by drawing two metals together as the O between them made way. It had no learned potential, hops or settling, so how fast its form arises is unknown, and charge 0 wasn't started from it. A formation energy has the Fermi level at the conduction edge, counts O from ½O₂ and H from ½H₂ at rest, and has Kumagai and Oba's correction for a charge's images. A level (q/q′) is the Fermi level at which those charges tie. Levels are counted from the same method's conduction edge in the perfect cell, with its atoms at rest, so a negative one is in the gap and a positive one in the band. That edge is at Γ, from a 2×2×2 mesh. Electrons that spread over more than a quarter of the atoms are the band's, and give no value. Atoms' shares and charges, lengths and harmonic wavenumbers are r²SCAN's. A free energy adds the ideal gas and three modes for each atom that comes or goes, and no other change in the film's vibrations or edges. To see whether the glass itself had relaxed, each full shell's form was undone, with any missing O put back in the best of up to 25 holes. A form one hop away wasn't, and may include such a gain. It's the end of one of the lowest few hops, and others may end lower. In, Ga and Zn count as bonded to O within 2.65, 2.35 and 2.5 Å, and to H within 2.45, 2.2 and 2.25. A bond to O is broken or made if it passes that by 0.15 Å on both sides. Coordinates are in Å from the O, the vacant site, the H or the middle of two H.", "film's_making": "The film is modelled by 8 cubic, periodic and stoichiometric cells of 168 atoms, with no surface and no hydrogen of their own. A learned potential cooled each from a melt, at 3 K/ps from 1,900 to 700 K, at no pressure. r²SCAN relaxed the cells to zero pressure, though a cube keeps a shear stress of about 1 GPa, and aged them: it put a vacancy (neutral, and +2) or a proton at each O, or a hydride beside each metal atom, relaxed, undid that and relaxed again, and kept any form that was over 0.04 eV lower with no O–O or metal–metal bond. A wider search can still find lower ones. A sputtered or ALD film isn't made so, and its structure may differ.", "known_errors": "At 34 sites r²SCAN's search was repeated with twice the effort and another seed. Of their 60 forms, 49 kept their energy within 0.05 eV. Seven came out lower, by up to 0.4 eV (about 30% of r²SCAN's gap), and four higher, by up to 0.75. Forms in five compositions were relaxed again in cells eight times as large, in r²SCAN at the lower cutoff and with no new search. Some bare vacancies then gave their electrons to the band, and fell by 0.4 to 1.5 eV (30% of r²SCAN's gap or more), so the small cell can hold forms that a film wouldn't. They were all three neutral ones whose filled level lay within 0.3 eV of the conduction edge, three of 13 from there to 0.7, and seven of nine at +1 within 0.6, but none of 13 deeper forms. With electrons kept at the defect, 39 levels moved by 0.05 eV (root mean square; 4% of that gap), and 81 formation energies by 0.06, but 20 others, in which more than five atoms move over 0.5 Å, by 0.18 (15%). At the same structures, 16 r²SCAN levels differed in VASP by 0.04 eV, and 40 formation energies by 0.07 (root mean squares; 3 and 5% of the gap). From each method's conduction edge, 29 levels lay on average 0.57 eV higher in r²SCAN than in the RPA with G₀W₀'s edge, and 0.40 higher in HSE06 (19 and 14% of G₀W₀'s gap). DD-PBE0's and HISS's differed from the RPA's by 2 and 5% of it (root mean squares), though their gaps are 17% wider. Those tests were made before the hydroxyl was searched at −1. With about twice the starts its energy stayed within 0.05 eV at 17 of 24 sites, fell at six, by up to 0.3 eV (about 25% of r²SCAN's gap), and rose at one, by 0.4. A site then also starts from the whole cell's other minima, which lowered about one in eight, by a median of 0.3 eV and up to 1.2. Others may be missed by as much. In cells eight times as large, 20 forms with two electrons trapped beside one H were relaxed again too. Five of the nine whose filled level lay over r²SCAN's conduction edge or within 0.3 eV of it gave them to the band, but none of 11 deeper ones. With their electrons kept, their levels moved by 0.05 eV (root mean square; 3% of r²SCAN's gap). With the hydroxyl, 13 r²SCAN levels differed in VASP by 0.02 eV (2% of the gap), and 11 lay on average 0.57 eV over the RPA's, HSE06's 0.36 over, DD-PBE0's 0.04 under and HISS's 0.06 over (19, 12, 1 and 2% of G₀W₀'s gap). The correction for images puts its whole charge at the H, which by a model of two point charges lowers its level by about 0.02 eV.", "lab_check": "We found no measured thermodynamic level or formation energy of this defect in an amorphous film, so those and their trends with composition are unchecked. r²SCAN and HSE06 make H a shallow donor in crystalline ZnO, In₂O₃ and β-Ga₂O₃, as H or muonium is observed to be, while DD-PBE0 and HISS put its (+1/−1) level 0.3 eV under β-Ga₂O₃'s conduction edge. In dense amorphous InGaZnO₄ each method makes the lowest H⁺ stabler than the lowest H⁻ up to the conduction edge, in all eight cells, and in HSE06 no neutral atom was stable at any of 58 sites, as measured carriers and muons imply. A hydroxyl beside two trapped electrons, which was searched after that check, is stabler than the cell's lowest H⁺ at the edge in one of them in DD-PBE0 and HISS, and in none in r²SCAN or HSE06. With no bar set, H⁻'s filled level there (at the 50 or so sites where it stood out from the valence band) was on average 27% shallower in HSE06 than a measured state that grows with H but may be OH's, and 3 to 6% deeper in HISS and DD-PBE0. Five of hydrogen's harmonic wavenumbers in crystalline ZnO and In₂O₃ were 5.3% from measured ones in r²SCAN (root mean square, with the stretches' anharmonicity taken out), which just misses our bar of 5%. HSE06's gap of amorphous InGaZnO₄ is 21% under measured ones, and DD-PBE0's and HISS's are 8 to 9% over.", "cell": {"atoms": "In24 Ga24 Zn24 O96", "side_Å": 12.9, "film's_density_g/cm³": 5.88}, "site": "cell 7, site 114, an O that was chosen at random, apart from its cell's others", "cell's_gap_eV": {"r²SCAN": 1.55, "HSE06": 2.64, "DD-PBE0": 3.58, "HISS": 3.56, "HSE06, relaxed": 2.7}, "calculated_static_permittivity_in_the_correction": 12.8, "charges": [{"charge": "+1", "starting_structures": "55, of which 7 went to another place or bonding", "hydrogen_is": "a hydroxyl", "hydrogen": [{"nearest_O_Å": 1.001, "next_O_Å": 1.71, "between_those_O_Å": 2.71, "nearest_O's_metals": "Zn at 2.00 Å (5 O), Zn at 2.05 Å (4 O), In at 2.21 Å (5 O)", "Bader_charge_e": 0.61}], "from_the_chosen_site_Å": 2.86, "film's_change": {"furthest_move": "Zn by 1.18 Å", "move_over_0.5_Å": "2 Zn and 1 O", "bonds_broken": "2 Zn–O", "bonds_made": "2 Zn–O"}, "atoms_within_3.5_Å_xyz": "H 0.00 0.00 0.00; O -0.32 0.39 -0.86; O 0.40 -0.53 1.58; Zn 1.40 0.40 -1.87; Zn -1.03 2.16 -0.11; O 2.04 -1.23 -0.45; In -1.48 -1.42 -1.40; Ga 0.94 1.16 2.09; O -2.46 -1.12 0.51; O -0.48 -2.82 -0.15; O 0.29 2.62 1.18; Ga 1.88 -1.76 1.41; In -1.12 -2.07 1.82; O 2.64 1.50 1.43; O 0.12 -2.02 -2.68; O -2.73 1.93 0.99; O 1.93 2.45 -1.58", "H's_wavenumbers_cm⁻¹": [3021, 1232, 1046], "formation_energy_eV": {"r²SCAN": -0.89, "HSE06": -0.72, "DD-PBE0": -0.34, "HISS": -0.42, "HSE06, relaxed": -0.67}, "of_which_the_images'_correction_in_r²SCAN_eV": 0.11, "to_add_for_a_free_energy_eV": {"for its H, against 0.05 bar of H₂": {"100 °C": 0.45}}}, {"charge": "0", "searched_without": "any start from the hydroxyl beside trapped electrons, which with one electron may be a form too, and the lowest", "starting_structures": "2, of which 2 gave electrons to the conduction band", "no_form": "r²SCAN found none here, and the hybrids weren't tried."}, {"charge": "−1", "searched_as": "H⁻ on metal", "starting_structures": "45, of which 9 went to another place or bonding and 13 gave electrons to the conduction band", "hydrogen_is": "H on metal", "hydrogen": [{"nearest_O_Å": 2.418, "its_metals": "Zn at 1.69 Å (3 O), Zn at 1.87 Å (4 O), In at 2.18 Å (5 O)", "Bader_charge_e": -0.48}], "from_the_chosen_site_Å": 3.38, "film's_change": {"furthest_move": "O by 1.02 Å", "move_over_0.5_Å": "2 O and 2 Zn", "bonds_broken": "4 Zn–O", "bonds_made": "4 Zn–O"}, "atoms_within_3.5_Å_xyz": "H 0.00 0.00 0.00; Zn 1.10 0.62 -1.12; Zn -1.37 1.26 0.23; In -0.71 -1.89 0.80; O -0.06 1.76 1.66; O 0.28 -0.44 -2.53; O -2.43 -0.40 0.82; O 1.08 -2.41 -0.06; Ga 0.98 0.42 2.43; O -1.40 1.88 -1.61; O 2.43 -0.33 1.55; O -0.04 -1.11 2.71; Ga -1.28 0.45 -2.82; O -1.67 -2.57 -0.95; Zn 0.86 -2.27 -2.13; O 1.69 2.52 -1.11; O 3.08 0.27 -0.96; Ga 2.59 -2.12 0.90", "H's_wavenumbers_cm⁻¹": [1360, 1022, 736], "highest_filled_Kohn–Sham_level_with_over_8%_on_H,_where_near_or_over_the_valence_edge_eV": {"r²SCAN": -0.97, "HSE06": -1.95, "DD-PBE0": -2.87, "HISS": -2.77, "HSE06, relaxed": -1.96}, "formation_energy_eV": {"r²SCAN": 1.7, "HSE06": 1.52, "DD-PBE0": 1.12, "HISS": 1.19, "HSE06, relaxed": 1.5}, "of_which_the_images'_correction_in_r²SCAN_eV": 0.07, "a_lower_form_one_hop_away": {"hop": "H moves among the metals", "barrier_in_r²SCAN_eV": 0.6, "formation_energy_eV": {"r²SCAN": 1.54, "HSE06": 1.37, "DD-PBE0": 0.97, "HISS": 1.03, "HSE06, relaxed": 1.34}}, "to_add_for_a_free_energy_eV": {"for its H, against 0.05 bar of H₂": {"100 °C": 0.31}}}, {"charge": "−1", "searched_as": "a hydroxyl beside two trapped electrons", "starting_structures": "98, of which 58 gave electrons to the conduction band, 6 trapped their charge elsewhere in the film and 8 went to another place or bonding. The structure given was relaxed from a minimum of another search in this cell", "hydrogen_is": "a hydroxyl", "hydrogen": [{"nearest_O_Å": 0.98, "next_O_Å": 2.02, "between_those_O_Å": 2.99, "nearest_O's_metals": "Ga at 1.93 Å (3 O), In at 2.37 Å (7 O)", "Bader_charge_e": 0.59}], "trapped_electrons": {"of_the_highest_filled_level": "In with 4 O has 20% (and gains 0.63 e), Ga with 3 O has 18% (and gains 0.51 e)", "closest_of_those_metals": "In–Ga at 2.60 Å, against 3.32 in the perfect film"}, "from_the_chosen_site_Å": 3.2, "film's_change": {"furthest_move": "O by 1.34 Å", "move_over_0.5_Å": "3 O, 1 Zn and 1 Ga", "bonds_broken": "1 In–O, 3 Ga–O and 1 Zn–O", "bonds_made": "1 Ga–O and 1 Zn–O"}, "atoms_within_3.5_Å_xyz": "H 0.00 0.00 0.00; O 0.90 0.18 -0.35; O -1.65 -0.59 1.01; Ga 0.75 -0.60 -2.11; O 1.10 0.10 2.29; Zn -0.88 0.52 2.38; Ga 1.71 -1.43 1.42; O 0.74 -2.56 0.41; In 1.52 1.98 1.06; Zn -1.10 -2.50 1.23; O 0.21 0.98 -2.95; O 0.43 3.08 -0.39; O -0.27 2.41 2.13; Ga -3.21 0.25 0.50; Ga 0.56 2.64 -2.20", "H's_wavenumbers_cm⁻¹": [3462, 1125, 700], "trapped_electrons'_Kohn–Sham_level_eV": {"r²SCAN": -0.56, "HSE06": -1.22, "DD-PBE0": -2.08, "HISS": -1.8, "HSE06, relaxed": -1.3}, "formation_energy_eV": {"r²SCAN": 0.89, "HSE06": 0.72, "DD-PBE0": 0.34, "HISS": 0.47, "HSE06, relaxed": 0.7}, "of_which_the_images'_correction_in_r²SCAN_eV": 0.06, "to_add_for_a_free_energy_eV": {"for its H, against 0.05 bar of H₂": {"100 °C": 0.44}}, "relaxed_at_+1,_in_r²SCAN_at_the_lower_cutoff": {"over_the_form_given_at_+1_eV": 0.34, "film's_furthest_atom_from_its_first_place_Å": 0.69}}], "level_(+1/−1)_from_the_conduction_edge_eV": {"r²SCAN": 0.89, "HSE06": 0.72, "DD-PBE0": 0.34, "HISS": 0.44, "HSE06, relaxed": 0.68}, "that_level_with_each_form_at_−1_eV": {"searched as H⁻ on metal": {"r²SCAN": 1.3, "HSE06": 1.12, "DD-PBE0": 0.73, "HISS": 0.8, "HSE06, relaxed": 1.08}, "searched as a hydroxyl beside two trapped electrons": {"r²SCAN": 0.89, "HSE06": 0.72, "DD-PBE0": 0.34, "HISS": 0.44, "HSE06, relaxed": 0.68}}, "that_level_with_the_lower_forms_one_hop_away_eV": {"r²SCAN": 0.89, "HSE06": 0.72, "DD-PBE0": 0.34, "HISS": 0.44, "HSE06, relaxed": 0.68}, "stable_charge_at_the_conduction_edge,_before_any_hop": {"r²SCAN": "+1", "HSE06": "+1", "DD-PBE0": "+1", "HISS": "+1", "HSE06, relaxed": "+1"}, "those_methods_agree_on_it": true, "notes": ["At charge +1, the film doesn't go back once the defect is undone, but in r²SCAN stays 0.10 eV over where it began.", "In the first form at −1, the film doesn't go back once the defect is undone, but in r²SCAN stays 0.07 eV over where it began."], "note_on_the_runs": "A run of rough relaxations has up to four, with the time of all and the steps of the longest.", "run_times": ["rough r²SCAN relaxations of a search, in our DFT code, 31 runs (168 to 169 atoms): 59 to 573 s each on 8 vCPUs (AMD EPYC, Intel Xeon).", "relaxations with a learned potential, and not DFT, 2 runs (169 atoms): 7 to 8 s each on one shared H100.", "r²SCAN relaxation and single point, in our DFT code, 6 runs (168 to 169 atoms): 175 to 262 s each on 8 vCPUs (AMD EPYC).", "single points in HSE06, DD-PBE0, HISS, with the search for lower states, in our DFT code, 3 runs (168 to 169 atoms): 48 to 52 s each on one H200.", "HSE06 relaxation and single point, in our DFT code, 3 runs (168 to 169 atoms): 21 to 33 s each on one H200.", "r²SCAN force constants by finite differences, in our DFT code, 3 runs (169 atoms): 202 to 419 s each on 8 vCPUs (AMD EPYC).", "the molecule H₂ in each method, in our DFT code (2 atoms): 149 s on 8 vCPUs (AMD EPYC).", "rough r²SCAN relaxations of a search, in our DFT code, 28 runs (168 to 169 atoms): 135 to 2,133 s each on 4 vCPUs (AMD EPYC, Intel Xeon).", "single points in HSE06, DD-PBE0, HISS, with the search for lower states, in our DFT code (169 atoms): 48 s on one H100.", "HSE06 relaxation and single point, in our DFT code (169 atoms): 23 s on one H100.", "single points in r²SCAN, HSE06, DD-PBE0, HISS, with the search for lower states, in our DFT code (168 atoms): 124 s on one H200.", "single points in HSE06, with the search for lower states, in our DFT code (168 atoms): 36 s on one H200."]}